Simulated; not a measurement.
{"formula": "Ac4N2Se2S", "space_group": "C2/m", "property": "relaxed structure and formation energy", "method": {"name": "r²SCAN+rVV10", "program": "dft", "known_error": "On compounds with a large volume per atom in our tests, it missed measured formation enthalpies by 0.06 eV per atom and volumes by 1.7% on average."}, "notes": ["A learned potential took the relaxation's first steps, and DFT finished it. No distortion of lower symmetry was looked for, except any that an order of spins or orbitals brings, so the crystal may be unstable against one.", "The values with spin–orbit coupling rest on a further run, with no atom moved. All the others leave it out.", "The hull is built from a list of measured and predicted phases of these elements, in the same method. Most of those were relaxed by a learned potential and then loosely by DFT, which in a few left the potential's cell as it was.", "A label such as Ac1 counts that element's sites, in the structure's order.", "Our list of phases has no other structure of this formula, so none was compared.", "Actinium has no stable isotope, so this crystal is radioactive.", "The gap in r²SCAN+rVV10 is typically 20 to 30% too narrow, by our tests."], "structure": {"cell": {"a": 16.003, "b": 4.195, "c": 7.639, "beta": 109.54}, "sites": [["Ac", "4i", 0.2135, 0, 0.1744], ["Ac", "4i", 0.4657, 0, 0.2453], ["N", "4i", 0.3282, 0, 0.0167], ["Se", "4i", 0.1259, 0, 0.5371], ["S", "2a", 0, 0, 0]], "relaxed_in": "r²SCAN+rVV10", "before_relaxation": {"source": "a calculated one from the Alexandria database", "space_group": "C2/m", "cell": {"a": 16.145, "b": 4.211, "c": 7.715, "beta": 109.8}, "sites": [["Ac", "4i", 0.2141, 0, 0.1723], ["Ac", "4i", 0.4654, 0, 0.2441], ["N", "4i", 0.3275, 0, 0.0172], ["Se", "4i", 0.1247, 0, 0.5374], ["S", "2a", 0, 0, 0]]}}, "values": {"formation_energy_eV_per_atom": -2.082, "energy_above_hull_meV_per_atom": 17, "cohesive_energy_eV_per_atom": 5.8, "band_gap_eV": 1.25, "gap_is_direct": false, "least_direct_gap_eV": 1.28, "density_g_per_cm3": 7.74, "volume_Å3_per_atom": 26.85, "magnetic_order": "none", "formation_energy_with_spin_orbit_eV_per_atom": -2.076, "band_gap_with_spin_orbit_eV": 1.23, "least_direct_gap_with_spin_orbit_eV": 1.25, "dimensions_of_bonding": 3, "is_polar": false, "nearest_neighbours_Å": {"Ac–N": 2.31, "Ac–S": 2.98, "Ac–Se": 3.31}, "neighbours": {"Ac1": "3 N at 2.51 Å, 1 S at 3.23 Å and 3 Se (2 at 3.47 and 1 at 3.50 Å)", "Ac2": "1 N at 2.31 Å, 2 S at 2.98 Å, 4 Se (2 at 3.31 and 2 at 3.48 Å) and 1 Ac at 3.67 Å", "N": "4 Ac (1 at 2.31 and 3 at 2.51 Å)", "Se": "7 Ac at 3.31 to 3.50 Å", "S": "6 Ac (4 at 2.98 and 2 at 3.23 Å)"}, "lowest_mixture_of_other_formulas": [{"formula": "Ac4N2Se3", "space_group": "Pnma", "share_of_atoms": 0.667, "formation_energy_eV_per_atom": -2.077, "structure_is_by_analogy": true}, {"formula": "Ac4N2S3", "space_group": "Pnnm", "share_of_atoms": 0.333, "formation_energy_eV_per_atom": -2.145, "structure_is_by_analogy": true}], "energy_above_that_mixture_meV_per_atom": 17}, "notes_on_the_results": {"notes": ["Through its 3 N, 3 Se and 1 S, Ac1 shares a face with 1 Ac, edges with 11 Ac, and corners with 7 Ac. Through its 1 N, 4 Se and 2 S, Ac2 shares faces with 4 Ac, edges with 8 Ac, and corners with 8 Ac.", "The formation energy is relative to fcc Ac, N₂ molecules, trigonal Se and orthorhombic S₈.", "No moments survive from a start with parallel spins.", "The band gap is indirect, from Γ to the zone-boundary point k = (1, 0, 0). The least direct gap lies at Γ. Here k is in the reciprocal axes of the conventional cell."]}, "run_times": {"relaxation_and_ground_state": ["The learned potential PET-MAD, first guess at the structure, which DFT may not use (9 atoms): 10 s on 4 vCPUs (AMD EPYC).", "r²SCAN+rVV10 single point, 3 runs (9 atoms): from 32 s (24 k-points) to 1.7 min (36 k-points, spin-polarised) on 4 vCPUs (Intel Xeon), summing to 3.5 min.", "r²SCAN+rVV10 relaxation (9 atoms, 36 k-points, 7 steps): 2.4 min on 4 vCPUs (Intel Xeon).", "r²SCAN+rVV10 single point with band energies (9 atoms, 36 k-points, bands at 88 k-points): 24 s on 16 vCPUs (Intel Xeon).", "r²SCAN+rVV10 single point with band energies (9 atoms, 36 k-points, bands at 10 k-points): 38 s on 4 vCPUs (Intel Xeon).", "r²SCAN+rVV10+SOC single point with band energies (9 atoms, 24 k-points, bands at 9 k-points): 52 s on 16 vCPUs (Intel Xeon).", "Together these used 47 vCPU-minutes."]}}